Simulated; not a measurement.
{"formula": "K2Ag4S3", "space_group": "C2/m", "property": "point defect", "of": {"defect": "K vacancy", "site": ["K", "4i", 0.1679, 0, 0.3404]}, "method": {"name": "r²SCAN supercell at one k-point, searched from several starting structures in PBEsol, corrected for its size, and set against HSE06's band edges", "program": "VASP 6.6.1, with our DFT code for the band edges and the permittivity, and pydefect 0.10.1 for the correction"}, "notes": ["The remaining notes are on the crystal's structure and ground state.", "r²SCAN puts Cu's and Ag's filled d levels too high, so such a compound's gap is typically 0.6 to 1.1 eV too narrow, and can close."], "values": {"host_band_gap_eV": 0.88, "stable_charges": [0, -1], "transition_levels": [{"charges": "0/-1", "above_valence_band_eV": 0.03, "below_conduction_band_eV": 0.85, "kind": "shallow acceptor"}], "formation_energy_with_fermi_level_at_valence_band_top_eV": {"0": 1.0, "-1": 1.03}, "formation_energy_with_fermi_level_in_mid_gap_eV": 0.59, "growth_for_these_energies": {"favours_the_defect": "most", "chemical_potentials_from_elements_at_0_K_eV": {"K": -2.01}, "in_equilibrium_with": ["solid KAg₅S₃ from the Materials Project", "solid K₂S₃ from the Materials Project"]}, "opposite_growth": {"chemical_potentials_from_elements_at_0_K_eV": {"K": -1.8}, "in_equilibrium_with": ["elemental Ag", "solid KAgS (structure by analogy)"], "adds_to_formation_energy_eV": 0.21}}, "structure": {"cell": {"a": 17.573, "b": 4.265, "c": 11.586, "beta": 108.25}, "sites": [["K", "4i", 0.1679, 0, 0.3404], ["K", "4i", 0.3134, 0, 0.1587], ["Ag", "4i", 0.092, 0, 0.0111], ["Ag", "4i", 0.0888, 0, 0.5848], ["Ag", "4i", 0.4777, 0, 0.8677], ["Ag", "4i", 0.4868, 0, 0.6223], ["S", "4i", 0.0332, 0, 0.7753], ["S", "4i", 0.3378, 0, 0.886], ["S", "4i", 0.354, 0, 0.4595]], "relaxed_in": "r²SCAN", "starting_structure": "a measured one from the Crystallography Open Database"}, "ground_state": {"method": "r²SCAN", "program": "our DFT code", "energy_above_hull_meV_per_atom": 0, "magnetic_order": "none"}, "notes_on_the_results": {"notes": ["Charges from +1 to −1 were calculated, in a supercell of 54 atoms whose images lie 10.9 Å apart. There, at one mean-value k-point, away from Γ, VASP relaxed six defect structures with PBEsol, and then, with r²SCAN, the best at each charge that the defect held. A relaxation stops, often at its first step in the second functional, once it is predicted to gain under 4 meV more in the first or 8 meV in the second, and that gain is counted. One that runs out of steps may have up to 50 meV left. The size correction (after Kumagai and Oba) uses a static permittivity of 8 to 22 by axis, from our DFT code's perturbation theory with r²SCAN. That functional gives this crystal a direct gap of only 0.38 eV, so the permittivity is a rough one, from a coarse k-mesh that avoids the points of high symmetry. Of two sites it is on the one that is lowest at a charge of −1, by 0.12 eV in PBEsol. Its other charges were started only there, and on another site its levels may differ.", "Aligned by the mean electrostatic potential, HSE06's valence-band top lies 0.42 eV below r²SCAN's, and its conduction-band bottom 0.09 eV above r²SCAN's, whose gap is 0.37 eV with the supercell's settings. Unless it is said below, a deep level stays put while those edges move, so its depth changes by that edge's shift.", "The level (0/−1) is shallow: no deeper state of its hole was found by a search that began in PBEsol, and a hydrogen-like model with a calculated band mass of 0.39 free-electron masses binds it by roughly 0.027 eV.", "At a charge of −1, its 6 nearest S (at first 3.13 to 3.36 Å away) move by 0.1 to 0.3 Å outwards, its 6 nearest Ag (at first 3.52 to 3.63 Å away) move by up to 0.6 Å inwards, and its nearest K (at first 3.79 Å away) moves about 0.15 Å inwards."], "on_the_method": {"known_error": "This sort of defect wasn't checked systematically, but donors' levels deeper than 0.1 eV were 0.4 eV from measured ones on average, and anion vacancies' 0.6 eV; formation energies were 0.5 eV off for Schottky and Frenkel pairs, nearly all in halides, and a like calculation of neutral oxygen vacancies was 0.8 eV off."}}, "run_times": {"this_property": ["Our DFT code, r²SCAN single point (18 atoms, 36 k-points): 22 s on 4 vCPUs (Intel Xeon).", "Our DFT code, HSE06 single point, 2 runs (18 atoms, 60 k-points): 3.1 to 3.4 min each on 32 vCPUs (Intel Xeon).", "Our DFT code, r²SCAN single point with band energies (18 atoms, 60 k-points, bands at 4 k-points): 51 s on 4 vCPUs (Intel Xeon).", "Our DFT code, r²SCAN DFPT permittivity and Born charges with their ground state (18 atoms, 25 k-points): 9.2 min on 16 vCPUs (Intel Xeon).", "Our DFT code, r²SCAN DFPT Γ-point phonons with their ground state (18 atoms, 25 k-points): 14 min on 16 vCPUs (AMD EPYC).", "pydefect, finite-size charge corrections, 5 runs: 2 to 3 s each on 4 vCPUs (Intel Xeon), summing to 13 s.", "Its runs, timed or not, include those on the perfect crystal, and any on an element, but not those behind its hull of competing phases."]}}